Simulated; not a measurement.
{"formula": "La2ScPt3Ge4", "space_group": "P-4m2", "property": "relaxed structure and formation energy", "method": {"name": "r²SCAN", "program": "dft", "known_error": "On alloys and other crystals with few anions or none in our tests, it missed measured formation enthalpies by 0.05 eV per atom and volumes by 1.5% on average. Its competing phases and elements may have used any of our builds. Put on one zero, their energies agreed within 0.13 meV per atom in nine of ten, but about one magnetic run in fifty ended in another state."}, "notes": ["A learned potential took the relaxation's first steps, and DFT finished it. No distortion of lower symmetry was looked for, except any that an order of spins or orbitals brings, so the crystal may be unstable against one.", "The values with spin–orbit coupling rest on a further run, with no atom moved. All the others leave it out.", "The hull is built from a list of measured and predicted phases of these elements, in the same method. Most of those were relaxed by a learned potential and then loosely by DFT, which in a few left the potential's cell as it was.", "In our tests the cohesive energies of 22 transition metals missed by 0.4 eV per atom on average, and a compound carries its elements' errors in proportion.", "The states at the Fermi level are averaged over about 0.1 eV.", "A label such as Pt1 counts that element's sites, in the structure's order.", "The formation energy is relative to double hcp La, hcp Sc (ferromagnetic in r²SCAN, unlike the real metal; the moments lower that metal by about 40 meV per Sc atom), fcc Pt and diamond Ge.", "Our list of phases has no other structure of this formula, so none was compared."], "values": {"formation_energy_eV_per_atom": -1.058, "energy_above_hull_meV_per_atom": 64, "cohesive_energy_eV_per_atom": 5.5, "band_gap_eV": 0.0, "states_at_fermi_level_per_eV_per_atom": 0.39, "unenhanced_sommerfeld_coefficient_mJ_per_K2_per_mol_of_atoms": 0.91, "density_g_per_cm3": 9.81, "volume_Å3_per_atom": 20.29, "magnetic_order": "none", "formation_energy_with_spin_orbit_eV_per_atom": -1.049, "band_gap_with_spin_orbit_eV": 0.0, "states_at_fermi_level_with_spin_orbit_per_eV_per_atom": 0.4, "dimensions_of_bonding": 3, "is_polar": false, "nearest_neighbours_Å": {"Pt–Ge": 2.51, "Sc–Ge": 2.7, "La–Ge": 3.29}, "neighbours": {"La": "8 Ge (4 at 3.29 and 4 at 3.36 Å), 6 Pt (4 at 3.32 and 2 at 3.58 Å) and 2 Sc at 3.58 Å", "Sc": "4 Ge at 2.70 Å, 4 Pt at 3.05 Å and 4 La at 3.58 Å", "Pt1": "4 Ge at 2.70 Å, 4 Sc at 3.05 Å and 4 La at 3.58 Å", "Pt2": "5 Ge (4 at 2.51 and 1 at 2.53 Å) and 4 La at 3.32 Å", "Ge1 and Ge2": "4 Pt at 2.51 Å, 4 Ge at 3.05 Å and 4 La at 3.36 Å", "Ge3": "3 Pt (1 at 2.53 and 2 at 2.70 Å), 2 Sc at 2.70 Å and 4 La at 3.29 Å"}, "shortest_distances_of_other_pairs_Å": {"Pt–Pt": 3.99}, "lowest_mixture_of_other_formulas": [{"formula": "LaScPt2Ge2", "space_group": "P-3m1", "share_of_atoms": 0.6, "formation_energy_eV_per_atom": -1.197, "structure_is_from": "Alexandria"}, {"formula": "LaPtGe2", "space_group": "Cmcm", "share_of_atoms": 0.4, "formation_energy_eV_per_atom": -1.011, "structure_is_by_analogy": true}], "energy_above_that_mixture_meV_per_atom": 64}, "structure": {"cell": {"a": 4.319, "c": 10.877}, "sites": [["La", "2g", 0, 0.5, 0.2629], ["Sc", "1a", 0, 0, 0], ["Pt", "1b", 0.5, 0.5, 0], ["Pt", "2g", 0, 0.5, 0.618], ["Ge", "1c", 0.5, 0.5, 0.5], ["Ge", "1d", 0, 0, 0.5], ["Ge", "2g", 0, 0.5, 0.8505]], "relaxed_in": "r²SCAN", "before_relaxation": {"source": "a calculated one from the Alexandria database", "space_group": "P-4m2", "cell": {"a": 4.329, "c": 10.982}, "sites": [["La", "2g", 0, 0.5, 0.262], ["Sc", "1a", 0, 0, 0], ["Pt", "1b", 0.5, 0.5, 0], ["Pt", "2g", 0, 0.5, 0.621], ["Ge", "1c", 0.5, 0.5, 0.5], ["Ge", "1d", 0, 0, 0.5], ["Ge", "2g", 0, 0.5, 0.8512]]}}, "notes_on_the_results": {"notes": ["No lower state came from starting with parallel spins."]}, "run_times": {"relaxation_and_ground_state": ["The learned potential PET-MAD, first guess at the structure, which DFT may not use (10 atoms): 10 s on 4 vCPUs (Intel Xeon).", "r²SCAN single point, 5 runs (10 atoms): from 14 s (192 k-points, spin-polarised, light settings) to 36 s (432 k-points) on 4 vCPUs, summing to 2.1 min.", "r²SCAN relaxation (10 atoms, 196 k-points, 5 steps): 15 s on 16 vCPUs (Intel Xeon).", "r²SCAN single point with band energies (10 atoms, 256 k-points, bands at 121 k-points): 15 s on 16 vCPUs (AMD EPYC).", "r²SCAN single point with density of states (10 atoms, 147 k-points, 1,176-point k-mesh for the density of states): 10 s on 16 vCPUs (AMD EPYC).", "r²SCAN+SOC single point with density of states (10 atoms, 147 k-points, 1,176-point k-mesh for the density of states): 36 s on 16 vCPUs (AMD EPYC).", "Together these used 29 vCPU-minutes."]}}